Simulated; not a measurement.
{"formula": "Rb2InP2S7", "space_group": "C2/m", "property": "spin–orbit splittings at the band edges", "method": {"name": "r²SCAN with spin–orbit coupling", "program": "dft", "known_error": "In our tests on 11 semiconductors with no atom heavier than tellurium, r²SCAN's split-off energies were typically 5% under the measured ones (in Carrier and Wei, arXiv:cond-mat/0403409), while its gaps are usually too narrow, and its spin splittings have had only one test against measurement (Sakano et al., arXiv:1205.3005)."}, "notes": ["The bands, and so the gap, were made self-consistent with spin–orbit coupling, with no atom moved.", "The crystal has an inversion, which with time reversal keeps every level twofold, so no band's spins are split.", "The remaining notes are on the crystal's structure and ground state.", "The gap in r²SCAN+rVV10 is typically 20 to 30% too narrow, by our tests."], "values": {"r²SCAN_gap_without_the_coupling_eV": 2.29, "r²SCAN_gap_with_the_coupling_eV": 2.29, "valence_top_at": "Γ", "conduction_bottom_at": "Γ", "valence_spin_splitting_meV": 0, "valence_spin_splitting_coefficient_α_eV_Å": 0, "conduction_spin_splitting_meV": 0, "conduction_spin_splitting_coefficient_α_eV_Å": 0}, "measured": ["Measured on Rb2InP2S7 (alpha, monoclinic P2_1/n, P21/c): band gap 3.23 eV (powder, 300 K, UV-vis diffuse reflectance)."], "structure": {"cell": {"a": 14.631, "b": 10.745, "c": 8.699, "beta": 110.15}, "sites": [["Rb", "8j", 0.1711, 0.213, 0.6605], ["In", "4g", 0, 0.3107, 0], ["P", "4i", 0.0587, 0, 0.9413], ["P", "4i", 0.3914, 0, 0.6825], ["S", "4i", 0.0008, 0, 0.6995], ["S", "4i", 0.2738, 0, 0.4804], ["S", "4i", 0.3614, 0, 0.9026], ["S", "8j", 0.0283, 0.3403, 0.3034], ["S", "8j", 0.1408, 0.1544, 0.0381]], "relaxed_in": "r²SCAN+rVV10", "starting_structure": "a guess, made by putting other elements into another crystal's structure, and relaxing or resizing it with learned potentials"}, "ground_state": {"method": "r²SCAN+rVV10", "program": "dft", "energy_above_hull_meV_per_atom": 0, "magnetic_order": "none"}, "notes_on_the_results": {"notes": ["Without the coupling, neither edge is a threefold level that lies clear of the other bands, so no split-off energy is given."]}, "run_times": {"this_property": ["r²SCAN single point (24 atoms, 18 k-points): 20 s on 4 vCPUs (Intel Xeon).", "r²SCAN single point (24 atoms, 75 k-points): 46 s on 16 vCPUs (Intel Xeon).", "r²SCAN single point with band energies, 4 runs (24 atoms, 18 k-points): from 13 s (bands at 17 k-points) to 27 s (bands at 68 k-points) on 16 vCPUs (Intel Xeon), summing to 70 s.", "r²SCAN+SOC single point with band energies (24 atoms, 18 k-points, with a search for the band edges over many further k-points): 14 s on 16 vCPUs (AMD EPYC).", "Together these used 36 vCPU-minutes."]}}